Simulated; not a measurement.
{"material": "amorphous SiO₂/largely crystalline HfO₂ with an oxide layer of 75% Sc and 25% Mg", "family": "dipole layers between amorphous silica and largely crystalline hafnia", "design": {"dopant": "Mg", "codopant": "Sc", "share": 75}, "added_cations_1e14_per_cm2": {"Mg": 1.81, "Sc": 5.44}, "method": "Learned potentials made this structure. NEP89 quenched the two films, and PET-MAD relaxed them, and then, with every mass set to 25 u, melted the middle of the stack at 5000 K, held it at 3200 K for 4.5 ps, cooled it to 1400 K in 9 ps and then to 100 K, and relaxed it. r²SCAN at 500 eV (PAW, Γ point, dipole correction) then relaxed it for up to 12 steps, towards 0.12 eV/Å. Atoms tagged 0 stayed where the potentials put them, and those tagged 2 moved as one body. The undoped stacks' and crystalline oxides' values were calculated beforehand in the DFT code, with the same PAW files. A threshold shift is the vacuum step of a blank, which is the same stack with a layer of HfO₂, less this stack's.", "check_against_measurements": "This method missed its check: for six elements, differences between mean shifts were 0.32 V off, where 0.25 was allowed and predicting no change gives 0.44. That supports a large change's direction, and not its size. The other quantities are unchecked. Measured with Sc alone, in other stacks: −0.05 V for a whole film of its oxide, with fixed charge taken out (Adachi et al., ECS Transactions 11(4), 157, 2007).", "limits": "There is no silicon channel, gate metal or fixed charge, and the layer was put at the interface by hand. The potentials have no explicit long-range electrostatics. PET-MAD's energies favour large dipoles more than r²SCAN's do, so it probably exaggerates differences between layers. The slab's free faces can set its gap. The melt's height is fixed by an assumed volume for each oxide, which the added thickness mostly repeats.", "note": "This is one small glass. Its step scatters from glass to glass by 0.6 to 1.2 V, depending on the layer, so only the mean of many is a prediction. A state's shares are as the DFT code divides it among the atoms, and another division would give other shares.", "zero_of_the_shifts": "The blank only adds HfO₂ to HfO₂, which should shift nothing, yet its vacuum step lies 0.26 ± 0.05 V from that of the stack with no layer, for an unknown cause. So the zero of these shifts is unsure by about that much, and those from the blank were mostly more negative than the measured ones. This layer's mean shift is negative from the blank and positive from the stack with no layer, so the calculation doesn't show which way it moves a threshold.", "threshold_shift_of_all_cells_V": {"mean": -0.183, "standard_error": 0.07, "cells": 128, "mean_from_the_stack_with_no_layer": 0.082}, "r2SCAN": {"vacuum_step_hafnia_less_silica_eV": -1.24, "slab_gap_eV": 4.082, "highest_filled_state_shares": {"Si": 0.0, "O": 0.95, "Hf": 0.03, "Mg": 0.0, "Sc": 0.0}, "lowest_empty_state_shares": {"Si": 0.0, "O": 0.42, "Hf": 0.52, "Mg": 0.0, "Sc": 0.05}, "threshold_shift_V": -0.852, "largest_force_left_eV_per_angstrom": 0.058, "dopants": {"Mg": {"effective_coordination_number": 4.24, "oxygen_bond_angstrom": 2.017, "share_of_its_oxygens_on_Si": 0.22, "share_of_its_oxygens_on_Hf": 1.0}, "Sc": {"effective_coordination_number": 4.48, "oxygen_bond_angstrom": 2.063, "share_of_its_oxygens_on_Si": 0.36, "share_of_its_oxygens_on_Hf": 0.77}}, "Si_O_Si_bridges": 42, "oxygens_on_one_Si": 12, "O_O_bonds": 0}, "structure_from_the_learned_potentials": {"cell_angstrom": [10.5, 10.5, 29.0], "elements": "Si O Si Si Si O O O O Si O O Si O O O O O Si O O Si O O Si Si O Si O Si O O O O Si O O Si O Si O O O Si Si O Si Si Si O Si O O O Si O O O O O O O O Si O O O O O Si O O O Hf Hf Hf Hf Hf Hf O Hf O Hf O O O O O Hf Hf O O O O Hf O O O Hf O O O O O Hf O O O O Hf Hf Hf Hf O O O O O O O O Hf O Hf O O O Hf O O O O Hf O O O O Hf O Hf O O Hf O Mg O O O O Sc O O Sc O O Mg Sc O O Sc Sc Sc O", "tags": "1111011000111011111000110010011000100100011110010011110001100100001101111212212111112121222112222111121212112122121122111121122111221122222212221111111111111111111", "positions_angstrom": [[9.981, 8.445, 11.894], [0.143, 0.765, 17.891], [6.482, 7.821, 12.089], [2.724, 7.934, 9.532], [8.864, 7.868, 6.605], [0.675, 3.918, 12.599], [9.285, 3.843, 10.572], [5.533, 2.681, 6.943], [7.373, 4.471, 6.303], [2.384, 2.802, 9.158], [2.764, 1.007, 14.677], [9.976, 1.827, 12.135], [4.84, 5.368, 11.969], [10.433, 10.126, 8.833], [3.369, 9.43, 9.597], [8.714, 1.039, 10.083], [9.583, 7.918, 10.397], [3.247, 1.639, 9.922], [8.187, 7.459, 9.688], [9.747, 3.645, 5.654], [7.304, 3.575, 8.747], [9.928, 2.061, 6.034], [5.074, 6.853, 15.579], [2.371, 7.598, 11.073], [4.35, 5.27, 9.062], [6.373, 3.944, 7.453], [5.103, 6.986, 12.086], [0.784, 9.171, 7.821], [3.167, 4.187, 8.943], [10.194, 7.598, 16.691], [0.854, 9.29, 12.103], [6.188, 0.344, 5.924], [8.029, 0.079, 7.769], [1.421, 7.861, 8.507], [0.053, 3.164, 11.307], [2.064, 2.247, 7.695], [4.922, 0.519, 8.276], [5.985, 0.307, 12.29], [10.311, 8.581, 6.684], [8.949, 4.845, 6.435], [3.718, 6.763, 9.142], [7.544, 7.077, 13.028], [6.975, 8.114, 10.543], [8.532, 4.492, 9.307], [4.182, 0.343, 9.683], [1.906, 10.106, 7.138], [2.13, 1.106, 6.562], [8.798, 0.773, 11.683], [5.07, 1.144, 6.776], [5.334, 5.141, 7.794], [3.802, 10.498, 13.996], [3.31, 9.811, 12.592], [5.313, 0.377, 10.84], [7.96, 5.877, 9.872], [7.746, 10.481, 6.163], [3.649, 1.097, 5.978], [9.071, 6.394, 5.93], [5.122, 4.962, 10.418], [3.352, 5.046, 12.457], [9.815, 1.931, 7.663], [0.899, 1.515, 5.563], [8.955, 9.727, 12.135], [9.45, 4.824, 7.992], [9.256, 0.728, 8.602], [8.181, 7.773, 8.09], [7.981, 8.925, 5.724], [4.764, 3.932, 19.639], [5.1, 0.944, 13.52], [8.751, 1.072, 5.446], [2.282, 8.584, 12.356], [6.209, 9.286, 12.734], [1.089, 2.937, 10.107], [6.716, 8.67, 17.905], [6.982, 9.231, 23.124], [2.86, 4.057, 19.688], [8.732, 6.647, 22.026], [5.229, 1.395, 22.023], [3.227, 0.448, 19.246], [5.229, 6.645, 22.027], [8.559, 3.845, 13.78], [6.258, 2.859, 18.855], [4.096, 9.362, 15.09], [3.15, 7.663, 15.598], [1.864, 9.414, 19.466], [1.728, 0.026, 23.494], [3.026, 0.864, 17.343], [10.484, 5.238, 21.546], [5.161, 6.909, 19.934], [10.481, 9.234, 23.125], [1.729, 6.645, 22.03], [10.477, 10.488, 21.541], [10.37, 6.094, 17.447], [5.35, 3.067, 17.169], [3.478, 10.483, 21.539], [10.48, 3.982, 23.127], [6.981, 2.508, 21.735], [1.728, 2.832, 23.551], [2.128, 2.043, 19.878], [7.086, 7.27, 19.327], [8.272, 9.12, 19.81], [3.24, 7.367, 17.553], [8.731, 8.083, 23.552], [8.777, 7.074, 15.841], [5.229, 0.024, 23.496], [3.358, 7.829, 19.392], [10.481, 7.764, 21.735], [9.692, 3.497, 16.512], [5.209, 1.307, 19.88], [8.728, 0.024, 23.5], [4.846, 4.987, 16.301], [8.731, 1.396, 22.025], [3.48, 9.232, 23.124], [10.102, 9.948, 19.382], [1.73, 8.085, 23.554], [3.137, 4.312, 17.596], [8.094, 3.782, 18.57], [6.982, 10.482, 21.54], [3.479, 7.758, 21.738], [7.076, 1.153, 18.07], [1.563, 2.827, 15.853], [2.405, 7.575, 13.611], [1.259, 4.625, 16.694], [10.48, 2.516, 21.732], [10.247, 3.031, 14.398], [1.963, 6.282, 19.885], [6.981, 7.758, 21.736], [8.727, 5.274, 23.497], [6.628, 10.239, 19.254], [4.622, 9.446, 19.235], [0.766, 4.01, 18.708], [5.23, 2.832, 23.549], [3.476, 5.231, 21.544], [8.368, 5.008, 16.992], [4.604, 3.645, 14.893], [6.978, 5.232, 21.541], [3.479, 2.509, 21.736], [5.228, 5.273, 23.499], [3.479, 3.98, 23.127], [8.732, 2.833, 23.553], [1.727, 1.397, 22.022], [9.04, 1.221, 19.89], [5.23, 8.083, 23.55], [6.98, 3.98, 23.125], [1.73, 5.275, 23.506], [0.052, 5.722, 19.528], [6.972, 4.711, 15.601], [10.195, 1.135, 14.89], [1.01, 8.102, 15.897], [8.782, 6.442, 19.882], [3.582, 2.33, 16.109], [6.759, 6.056, 17.728], [6.01, 4.545, 12.708], [1.1, 0.672, 16.087], [9.872, 8.635, 17.848], [7.353, 1.227, 12.347], [6.717, 7.616, 16.288], [9.804, 2.505, 18.491], [2.723, 5.599, 15.433], [0.259, 5.104, 14.834], [6.538, 3.394, 14.036], [8.905, 6.0, 13.865], [1.792, 5.609, 13.446], [10.192, 7.106, 12.817]]}, "structure_after_r2SCAN": {"cell_angstrom": [10.5, 10.5, 29.0], "elements": "Si O Si Si Si O O O O Si O O Si O O O O O Si O O Si O O Si Si O Si O Si O O O O Si O O Si O Si O O O Si Si O Si Si Si O Si O O O Si O O O O O O O O Si O O O O O Si O O O Hf Hf Hf Hf Hf Hf O Hf O Hf O O O O O Hf Hf O O O O Hf O O O Hf O O O O O Hf O O O O Hf Hf Hf Hf O O O O O O O O Hf O Hf O O O Hf O O O O Hf O O O O Hf O Hf O O Hf O Mg O O O O Sc O O Sc O O Mg Sc O O Sc Sc Sc O", "tags": "1111011000111011111000110010011000100100011110010011110001100100001101111212212111112121222112222111121212112122121122111121122111221122222212221111111111111111111", "positions_angstrom": [[9.907, 8.515, 11.873], [-0.079, 0.994, 17.856], [6.388, 7.921, 12.02], [2.729, 7.945, 9.521], [8.864, 7.868, 6.605], [0.589, 4.003, 12.598], [9.282, 3.889, 10.554], [5.533, 2.681, 6.943], [7.373, 4.471, 6.303], [2.384, 2.802, 9.158], [2.618, 1.241, 14.597], [9.917, 1.888, 12.128], [4.735, 5.488, 11.952], [10.433, 10.126, 8.833], [3.382, 9.437, 9.576], [8.702, 1.064, 10.07], [9.503, 7.962, 10.395], [3.224, 1.632, 9.919], [8.122, 7.488, 9.681], [9.747, 3.645, 5.654], [7.304, 3.575, 8.747], [9.928, 2.061, 6.034], [4.887, 7.057, 15.513], [2.336, 7.674, 11.061], [4.35, 5.27, 9.062], [6.373, 3.944, 7.453], [4.997, 7.109, 12.002], [0.784, 9.171, 7.821], [3.167, 4.187, 8.943], [9.975, 7.8, 16.635], [0.775, 9.38, 11.998], [6.188, 0.344, 5.924], [8.029, 0.079, 7.769], [1.421, 7.861, 8.507], [0.034, 3.204, 11.303], [2.064, 2.247, 7.695], [4.922, 0.519, 8.276], [5.924, 0.387, 12.3], [10.311, 8.581, 6.684], [8.949, 4.845, 6.435], [3.718, 6.763, 9.142], [7.474, 7.17, 12.912], [6.889, 8.187, 10.471], [8.511, 4.523, 9.3], [4.176, 0.353, 9.678], [1.906, 10.106, 7.138], [2.13, 1.106, 6.562], [8.742, 0.83, 11.676], [5.07, 1.144, 6.776], [5.334, 5.141, 7.794], [3.647, 10.695, 13.953], [3.192, 9.971, 12.553], [5.298, 0.427, 10.83], [7.912, 5.902, 9.86], [7.746, 10.481, 6.163], [3.649, 1.097, 5.978], [9.071, 6.394, 5.93], [5.091, 4.986, 10.439], [3.232, 5.19, 12.408], [9.815, 1.931, 7.663], [0.899, 1.515, 5.563], [8.884, 9.787, 12.144], [9.45, 4.824, 7.992], [9.256, 0.728, 8.602], [8.181, 7.773, 8.09], [7.981, 8.925, 5.724], [4.517, 4.142, 19.607], [5.01, 1.052, 13.495], [8.751, 1.072, 5.446], [2.207, 8.709, 12.299], [6.126, 9.36, 12.733], [1.093, 2.96, 10.123], [6.455, 8.9, 17.837], [6.71, 9.475, 23.065], [2.614, 4.281, 19.643], [8.46, 6.891, 21.966], [4.958, 1.639, 21.963], [2.966, 0.667, 19.203], [4.958, 6.888, 21.967], [8.4, 3.983, 13.791], [6.024, 3.076, 18.829], [3.87, 9.578, 15.086], [2.961, 7.855, 15.562], [1.612, 9.637, 19.405], [1.457, 0.27, 23.434], [2.797, 1.083, 17.297], [10.213, 5.482, 21.487], [4.902, 7.144, 19.881], [10.209, 9.478, 23.066], [1.458, 6.889, 21.97], [10.205, 10.731, 21.482], [10.139, 6.302, 17.399], [5.135, 3.313, 17.149], [3.207, 10.726, 21.479], [10.209, 4.225, 23.068], [6.71, 2.752, 21.676], [1.456, 3.076, 23.491], [1.854, 2.263, 19.827], [6.829, 7.512, 19.27], [8.012, 9.356, 19.742], [3.058, 7.501, 17.512], [8.46, 8.326, 23.493], [8.584, 7.274, 15.77], [4.958, 0.268, 23.436], [3.107, 8.046, 19.332], [10.21, 8.008, 21.675], [9.489, 3.722, 16.487], [4.944, 1.534, 19.825], [8.457, 0.268, 23.44], [4.632, 5.212, 16.268], [8.46, 1.64, 21.965], [3.209, 9.475, 23.064], [9.841, 10.174, 19.322], [1.458, 8.329, 23.494], [2.903, 4.508, 17.556], [7.868, 3.992, 18.543], [6.711, 10.725, 21.48], [3.208, 8.001, 21.678], [6.804, 1.374, 18.003], [1.356, 3.017, 15.83], [2.288, 7.732, 13.578], [1.045, 4.834, 16.649], [10.208, 2.759, 21.673], [10.091, 3.184, 14.386], [1.692, 6.536, 19.835], [6.71, 8.002, 21.676], [8.456, 5.517, 23.437], [6.357, 10.462, 19.179], [4.349, 9.674, 19.165], [0.536, 4.247, 18.677], [4.959, 3.076, 23.49], [3.205, 5.474, 21.484], [8.154, 5.223, 16.987], [4.416, 3.844, 14.868], [6.706, 5.476, 21.482], [3.208, 2.752, 21.676], [4.957, 5.517, 23.44], [3.207, 4.224, 23.067], [8.46, 3.076, 23.493], [1.456, 1.641, 21.962], [8.776, 1.453, 19.826], [4.959, 8.327, 23.49], [6.709, 4.223, 23.065], [1.458, 5.518, 23.446], [-0.203, 5.948, 19.48], [6.774, 4.906, 15.593], [10.014, 1.298, 14.895], [0.82, 8.259, 15.862], [8.524, 6.677, 19.816], [3.377, 2.55, 16.064], [6.543, 6.289, 17.677], [5.896, 4.732, 12.758], [0.926, 0.86, 16.085], [9.642, 8.856, 17.774], [7.301, 1.282, 12.329], [6.523, 7.843, 16.221], [9.594, 2.736, 18.46], [2.541, 5.786, 15.394], [0.097, 5.276, 14.779], [6.366, 3.574, 14.095], [8.786, 6.128, 13.844], [1.659, 5.76, 13.397], [10.145, 7.194, 12.81]]}, "run_times": ["melt and quench of 2 cells with the learned potential PET-MAD, 64 runs (163 atoms): 2,967 to 6,470 s each on 4 vCPUs (AMD EPYC, Intel Xeon).", "r²SCAN relaxation, 128 runs (163 atoms): 99 to 826 s each on 16 vCPUs (AMD EPYC, Intel Xeon).", "HSE06 single point, 4 runs (163 atoms): 669 to 952 s each on 16 vCPUs (Intel Xeon)."]}